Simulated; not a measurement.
{"series": "dmbd* + O* → CH3C(CH)C(CH2)CH3* + OH* (dmbd is 2,3-dimethylbutadiene, C6H10), on the clean faces of conductors", "what_changes": "the face", "about": "These values are gathered from the members' own records, and the series may have further members that aren't given here. A pair of members is compared in the methods that have both. The methods disagree on it if two put it in opposite orders, each by more than any stated margin, and it's otherwise too close to tell if one is within that margin. Signs are counted likewise. A percentage is null where the mean size is within the margin. Agreement between methods doesn't show that they're right.", "quantities": [{"quantity": "the reaction's energy, in eV", "methods_and_checks": ["Plane-wave PAW DFT. rev-vdW-DF2 made the structures and vibrations, from starts that learned potentials proposed, and r²SCAN+rVV10, optB88-vdW and RPBE are single points on those structures. optB88-vdW is close kin to rev-vdW-DF2, so their agreement shows little, and RPBE has no dispersion, so it binds large fragments too weakly. A star marks what is adsorbed. Each fragment is alone in its cell on a clean face, where a film that grows is crowded and rough. Energies are electronic, with no zero-point energy unless they say so. Against 9 binding energies of H, O and small molecules on Ru, Rh and Ir, derived from measurements, the mean absolute error was 0.33 eV (29% of the mean size) in rev-vdW-DF2, 0.49 (43%) in r²SCAN+rVV10, 0.33 (29%) in optB88-vdW and 0.29 (25%) in RPBE. In rev-vdW-DF2, all of them were too strong. RPBE's error is mostly that of NH₃ and two alkanes, which it binds too weakly or not at all. In rev-vdW-DF2, 7 differences between them of over 0.2 eV (0.61 on average) were 25% off, and 100% had the right sign. So rev-vdW-DF2 missed our pass mark (0.2 eV and 25%, with differences under 50% off and 85% right in sign). Trends between faces are barely tested. No measured case had a halogen, a precursor or a large ligand, or was on Mo or a compound."], "members": [{"member": "Ru(0001)", "rev-vdW-DF2": 0.31, "r²SCAN+rVV10": 0.34, "optB88-vdW": 0.32, "RPBE": 0.28}, {"member": "Ru(10-11)", "rev-vdW-DF2": 0.15, "r²SCAN+rVV10": 0.05, "optB88-vdW": 0.28, "RPBE": 0.36}, {"member": "Ru(10-15)", "rev-vdW-DF2": 0.56, "r²SCAN+rVV10": 0.53, "optB88-vdW": 0.73, "RPBE": 0.86}], "agreement": {"margin": 0.05, "all methods but RPBE": {"on_each_member's_sign": {"agree": 2, "disagree": 0, "too_close_to_tell": 1}, "on_each_pair's_order": {"agree": 2, "disagree": 0, "too_close_to_tell": 1}}, "all methods": {"on_each_member's_sign": {"agree": 2, "disagree": 0, "too_close_to_tell": 1}, "on_each_pair's_order": {"agree": 2, "disagree": 1}}, "r²SCAN+rVV10 against rev-vdW-DF2": {"on_each_member's_sign": {"agree": 2, "disagree": 0, "too_close_to_tell": 1}, "on_each_pair's_order": {"agree": 3, "disagree": 0}, "mean_difference": -0.0333, "mean_absolute_difference_as_percent_of_the_mean_size": 15.7, "mean_absolute_difference_in_changes_between_members_as_percent_of_their_mean_size": 31.7}, "optB88-vdW against rev-vdW-DF2": {"on_each_member's_sign": {"agree": 3, "disagree": 0}, "on_each_pair's_order": {"agree": 2, "disagree": 0, "too_close_to_tell": 1}, "mean_difference": 0.103, "mean_absolute_difference_as_percent_of_the_mean_size": 30.4, "mean_absolute_difference_in_changes_between_members_as_percent_of_their_mean_size": 39.0}, "RPBE against rev-vdW-DF2": {"on_each_member's_sign": {"agree": 3, "disagree": 0}, "on_each_pair's_order": {"agree": 2, "disagree": 1}, "mean_difference": 0.16, "mean_absolute_difference_as_percent_of_the_mean_size": 52.9, "mean_absolute_difference_in_changes_between_members_as_percent_of_their_mean_size": 80.5}}}, {"quantity": "the barrier, as the rise from the reactants to the highest of them, the top and the products, in eV", "methods_and_checks": ["Plane-wave PAW DFT. rev-vdW-DF2 made the structures and vibrations, from starts that learned potentials proposed, and r²SCAN+rVV10, optB88-vdW and RPBE are single points on those structures. optB88-vdW is close kin to rev-vdW-DF2, so their agreement shows little, and RPBE has no dispersion, so it binds large fragments too weakly. A star marks what is adsorbed. Each fragment is alone in its cell on a clean face, where a film that grows is crowded and rough. Energies are electronic, with no zero-point energy unless they say so. Against 15 barriers of small molecules on Ru, Rh, Ir and NiAl, derived from measurements (three are those of functionals that match molecular beams, one of them RPBE), the mean absolute error was 0.41 eV (46% of the mean size) in rev-vdW-DF2, 0.50 (55%) in r²SCAN+rVV10, 0.35 (39%) in optB88-vdW and 0.16 (18%) in RPBE. On average rev-vdW-DF2 put the 7 from the gas 0.56 eV (77%) too low, the 5 splittings on the surface 0.29 eV (31%) too low and the 3 recombinations 0.28 eV (22%) too high. In rev-vdW-DF2, 29 differences between them of over 0.2 eV (0.87 on average) were 58% off, and 86% had the right sign. So rev-vdW-DF2 missed our pass mark (0.2 eV and 25%, with differences under 50% off and 85% right in sign). RPBE met it. Trends between faces are barely tested. No measured case had a halogen, a precursor or a large ligand, or was on Mo or a silicide."], "members": [{"member": "Ru(0001)", "rev-vdW-DF2": 1.32, "r²SCAN+rVV10": 1.42, "optB88-vdW": 1.37, "RPBE": 1.35}, {"member": "Ru(10-11)", "rev-vdW-DF2": 1.2, "r²SCAN+rVV10": 1.26, "optB88-vdW": 1.25, "RPBE": 1.28}, {"member": "Ru(10-15)", "rev-vdW-DF2": 1.76, "r²SCAN+rVV10": 1.86, "optB88-vdW": 1.95, "RPBE": 2.14}], "agreement": {"margin": 0.05, "all methods but RPBE": {"on_each_member's_sign": {"agree": 3, "disagree": 0}, "on_each_pair's_order": {"agree": 3, "disagree": 0}}, "all methods": {"on_each_member's_sign": {"agree": 3, "disagree": 0}, "on_each_pair's_order": {"agree": 3, "disagree": 0}}, "r²SCAN+rVV10 against rev-vdW-DF2": {"on_each_member's_sign": {"agree": 3, "disagree": 0}, "on_each_pair's_order": {"agree": 3, "disagree": 0}, "mean_difference": 0.0867, "mean_absolute_difference_as_percent_of_the_mean_size": 6.1, "mean_absolute_difference_in_changes_between_members_as_percent_of_their_mean_size": 7.1}, "optB88-vdW against rev-vdW-DF2": {"on_each_member's_sign": {"agree": 3, "disagree": 0}, "on_each_pair's_order": {"agree": 3, "disagree": 0}, "mean_difference": 0.0967, "mean_absolute_difference_as_percent_of_the_mean_size": 6.8, "mean_absolute_difference_in_changes_between_members_as_percent_of_their_mean_size": 25.0}, "RPBE against rev-vdW-DF2": {"on_each_member's_sign": {"agree": 3, "disagree": 0}, "on_each_pair's_order": {"agree": 3, "disagree": 0}, "mean_difference": 0.163, "mean_absolute_difference_as_percent_of_the_mean_size": 11.4, "mean_absolute_difference_in_changes_between_members_as_percent_of_their_mean_size": 62.5}}}]}